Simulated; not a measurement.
{"formula": "Ni2Si", "space_group": "Pnma", "property": "relaxed structure and ground state", "method": {"name": "revPBE+D3", "program": "dft", "in_general": "The crystal is relaxed with density functional theory in a plane-wave PAW code, using revPBE+D3, with spin. That is revPBE, a GGA functional, with the D3(BJ) correction for dispersion forces. DFT starts from a learned potential's guess (PET-MAD or PET-OMat) where that lies near the starting structure, and from the starting structure too where the guess goes far. A few collinear magnetic orders are tried wherever a moment survives, and the relaxation keeps the starting symmetry unless such an order lowers it. All this is at 0 K, for perfectly ordered crystals, without zero-point energy, spin–orbit coupling or a Hubbard U."}, "values": {"volume_Å3_per_atom": 10.42, "density_g_per_cm3": 7.73, "formation_energy_eV_per_atom": -0.689, "band_gap_eV": 0.0, "magnetic_order": "none"}, "structure": {"cell": {"a": 4.866, "b": 3.686, "c": 6.973}, "sites": [["Ni", "4c", 0.0434, 0.25, 0.2092], ["Ni", "4c", 0.172, 0.25, 0.5606], ["Si", "4c", 0.205, 0.25, 0.8875]], "relaxed_in": "revPBE+D3", "starting_structure": "a measured one from the Crystallography Open Database", "before_relaxation": {"space_group": "Pnma", "cell": {"a": 4.99, "b": 3.72, "c": 7.06}, "sites": [["Ni", "4c", 0.042, 0.25, 0.203], ["Ni", "4c", 0.175, 0.25, 0.563], ["Si", "4c", 0.237, 0.25, 0.886]]}}, "measured": ["Measured at an unlisted temperature: a = 4.990 Å, b = 3.720 Å and c = 7.060 Å (Toman, Acta Crystallographica 5, 329, 1952; COD 2310985). The relaxed volume is 4.6% smaller. In the measured cell, the relaxed fractional coordinates put every atom within 0.16 Å of its measured place."], "notes_on_the_results": {"notes": ["Relaxed Ni₂Si: space group Pnma, 12 atoms in the primitive cell, 10.42 Å³ per atom, 7.73 g/cm³", "Neighbours: Ni1 has 5 Si (2 at 2.30, 1 at 2.38 and 2 at 2.54 Å) and 8 Ni at 2.50 to 2.66 Å. Ni2 has 5 Si (3 at 2.28, 1 at 2.30 and 1 at 2.62 Å) and 8 Ni at 2.53 to 2.66 Å. Si has 10 Ni at 2.28 to 2.62 Å. The shortest Si–Si distance is 3.10 Å.", "Formation energy: −0.689 eV per atom, from ferromagnetic fcc Ni (space group Fm-3m) and Si (space group Fd-3m).", "Magnetism: no moments. No lower state came from starting with parallel spins.", "Band gap (revPBE+D3): none, so it is a metal. The density of states at the Fermi level, averaged over about 0.1 eV, is 0.50 per eV per atom."]}, "run_times": {"this_calculation": ["revPBE+D3 single point, 5 runs (12 atoms): from 5 s (240 k-points, light settings) to 29 s (240 k-points, spin-polarised, light settings) on 4 vCPUs, summing to 86 s.", "revPBE+D3 relaxation (12 atoms, 288 k-points, 6 steps): 19 s on 16 vCPUs (AMD EPYC).", "revPBE+D3 single point with band energies (12 atoms, 360 k-points, bands at 310 k-points): 8 s on 16 vCPUs (AMD EPYC).", "s-dftd3, D3 dispersion energies at several volumes (12 atoms): 2 s on 4 vCPUs (AMD EPYC).", "Together these used 13 vCPU-minutes."]}}